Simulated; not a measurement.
{"formula": "Y6PdS4", "space_group": "Cmcm", "property": "band gap", "method": {"name": "HSE06, without phonons or spin–orbit coupling", "program": "dft", "known_error": "In our tests HSE06 left no gap in two magnets that are measured to have one of about 1 eV or more."}, "notes": ["The calculation keeps the crystal's symmetry, so it could miss a gap that needs orbitals or charges to order, or atoms to pair."], "caution": "The crystal's structure or ground state is in some doubt; see the notes after the results.", "values": {"band_gap_eV": 0.0}, "structure": {"cell": {"a": 3.861, "b": 12.893, "c": 20.197}, "sites": [["Y", "4a", 0, 0, 0], ["Y", "4c", 0, 0.1727, 0.25], ["Y", "8f", 0, 0.2733, 0.5859], ["Y", "8f", 0, 0.4454, 0.1644], ["Pd", "4c", 0, 0.8357, 0.25], ["S", "8f", 0, 0.0874, 0.1235], ["S", "8f", 0, 0.3608, 0.0391]], "relaxed_in": "r²SCAN", "starting_structure": "a guess, made by putting other elements into another crystal's structure, and relaxing or resizing it with learned potentials"}, "ground_state": {"method": "r²SCAN", "program": "dft", "energy_above_hull_meV_per_atom": 0, "band_gap_eV": 0.0, "magnetic_order": "ferromagnetic", "kind_of_order_is_decided_in_this_method": false}, "notes_on_the_results": {"notes": ["Neither spin has a gap at the Fermi level in HSE06.", "The remaining notes are on the crystal's structure and ground state.", "The magnetic order is undecided, since a rougher run with opposed spins, which are slight within the atomic spheres, ended near or below parallel spins and wasn't followed up. DFT often gives a metal weak moments that the real one lacks, so this one's may not be real."]}, "run_times": {"this_property": ["HSE06 single point with band energies (22 atoms, 40 k-points, bands at 7 k-points, spin-polarised): 2.5 min on 32 vCPUs (AMD EPYC).", "PBEsol+U single point (22 atoms, 12 k-points, spin-polarised): 17 s on 4 vCPUs (AMD EPYC).", "HSE06 single point (22 atoms, 40 k-points, spin-polarised): 3.1 min on 32 vCPUs (AMD EPYC).", "Together these used 3.0 vCPU-hours."]}}